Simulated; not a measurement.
{"subject": "A step of wet etching: the In–P bond of In(OH)₂(H₂O)–PH₂, attacked in water by H₂O₂, as an oxidant, with 6 further water molecules", "context": "The cluster is a free molecule that stands for one site of InP, with no lattice to hold it. A metal starts with at most four neighbours here, fewer than it has in many solids, and so may react far more easily than its film. Its levels include its uptake of water, which is taken to be fast, so they aren't like for like with a nonmetal's. It can take up only the case's own few waters, which it shares with any second metal, so it may still have too few. The etchant is met in peroxide baths. Clusters and etchants are crossed systematically, so this needn't be a workable etch, and one step's rate isn't a film's etch rate.", "cluster_smiles": "[OH][In:1]([OH])(<-[OH2])[PH2:2]", "etchant_smiles": "[OH:3][OH:4]", "numbered_atoms": "1 is the centre, 2 leaves it, and 3 or an atom like it attacks, and parts from 4. Protons on N, O, S and halogens are free to move, so the names are of the starting forms.", "total_charge": 0, "method": {"search": "A learned potential (OrbMol-v2), with a correction for the solvent that we fitted to DFT, searched at random for the complexes, intermediates and saddles, with protons passing directly or by way of the other molecules. It kept only paths on which the named etchant breaks the named bond, though a water may bind the centre too, and which leave the cluster's other bonds whole. So an attack by another of the molecules, on another bond or on a capping group may be faster. Most of that search ran on a quicker network that we taught to copy the potential, which then refined the lowest. A second search tried more of the waters on each metal, and other ways of sharing them and their protons, at the minima and saddles of the likelier paths, and a third did so again at those that then seemed to decide the barrier. DFT converged those that seemed clearly lower, and ωB97M-V chose among them. B3LYP-D4 binds each of a metal's ligands about 10 kJ/mol more weakly than ωB97M-V. That, and its liking for H₃O⁺, were then allowed for in choosing those forms, the paths and the side wells. A further search sought only a 1,2-shift, in which the oxidant's O binds one end of the bond, and the other end moves on to it as the oxidant splits. All structures are closed shells, so no path by way of radicals, or of the solid's own electrons and holes, was searched.", "structures_and_vibrations": "B3LYP-D4 in PySCF, in a C-PCM continuum of water with SMD's radii (but at least 2 Å for metals), then converged the lowest candidates, followed each saddle downhill to both its ends by relaxations in short steps, and gave the vibrations, by differences of its forces. Its basis is def2-SVP on H to F, and def2-TZVP on heavier atoms without the main groups' f functions, with diffuse functions on N, chalcogens and halogens. Every structure, vibration and energy here is from DFT or beyond. ", "energies": "Final energies are single points by PySCF, in the def2-TZVPD basis with density fitting, in SMD's continuum of water at 25 °C, with SMD18's radii for Br and I and at least 2 Å for each metal. Elements past Kr have def2's scalar-relativistic core potentials, and there is no other relativity, no spin–orbit coupling and no counterpoise correction. The second continuum is C-PCM, with 1.2 times the van der Waals radii (1.32 Å for H, and at least 2.4 Å for metals) and no surface tensions. The values in a vacuum are on the same structures. There most ions with two or more negative charges don't bind their last electrons, which only the basis holds in. CCSD(T) is a composite estimate of its basis limit in a vacuum, with ωB97M-V's solvation energy added: Hartree–Fock in quadruple zeta, MP2's correlation extrapolated from triple and quadruple zeta (both by PySCF), and Psi4's DLPNO-CCSD(T) less its local MP2 in triple zeta, with its normal cut-offs, but for a tight one on pairs and looser ones on triples. The bases are jun-cc-pV(n+d)Z for H, B to F and Al to Cl, cc-pwCVnZ for the d block, and aug-cc-pwCVnZ less its highest diffuse shell for the heavier p block, with core potentials from Cu on. The d block's outer cores and the heavier p block's d shells are correlated, and other cores are frozen. On 14 small reactions of ours, the local approximation was 0.014 eV (0.6% of their mean size) from canonical CCSD(T) on average, and at most 0.04 eV (3%), and bound every complex a little too weakly.", "charges_and_bond_orders": "Charges, Wiberg's bond orders (both in intrinsic atomic orbitals) and frontier levels are ωB97M-V's in SMD. Atoms are numbered by their lines in that point's own structure, and angles are in degrees.", "free_energies": "A free energy adds to each method's energy the zero-point and thermal terms of a rigid rotor and harmonic oscillator, with Grimme's free-rotor entropy for soft modes, at 1 mol/L. Each state is the lowest arrangement that was found for it, with no symmetry number or entropy of conformers, so values are for one bond. Changes of conformer and of hydrogen bonds, the moves of protons away from an intermediate's centre or within the reactants' and products' complexes, and a metal's uptake of water are all taken to be fast.", "barriers_and_rates": "The barrier is the largest rise in free energy along the path, from the separate reactants, their complex, or any intermediate that is reached before that rise's top. B3LYP-D4, with estimated thermal terms, judges which minima off the path are so reached. But where such a minimum seemed deep enough to raise the barrier, and its way in lay within about 30 kJ/mol of that top, ωB97M-V at 25 °C settles it for all methods. Every method's barrier is along the path that is lowest by ωB97M-V, which needn't be its own lowest. Rates are Eyring's, with no tunnelling or recrossing. The continuum is that of pure water at 25 °C at every temperature, which is a rough stand-in for a hot or concentrated bath, and its own entropy is counted in the energy. Bringing molecules together costs a gas's entropy here, so a barrier from the separate reactants probably grows too fast with temperature, by roughly 15 kJ/mol in 100 K, and these rates give no reliable activation energy."}, "known_errors": "These calculations missed their check against measurements, in every method. On 31 measured rates of molecules in water, ωB97M-V's barriers are 13 kJ/mol (17%) off on average, which is over a hundredfold in rate. It orders 49 of 53 clearly different pairs of molecules' rates rightly, but its differences are about as far off as the measured ones are large. Against 19 etch rates of Si, Ge and their compounds, each taken as one site's barrier, it's 27 kJ/mol (30%) off, and orders only 16 of 21 clear pairs rightly, so it doesn't predict selectivities. Its 22 activation energies are 30 kJ/mol (51%) too low on average. No molecule tested an oxidation, fluoride's attack on Si, or any bond of Si or Ge but Si–O, and nothing tested HfO₂, ZrO₂, a low-k film or any III–V compound but AlN. For metals, ωB97M-V's barriers are 15 kJ/mol (29%) too low on average for eight exchanges on dissolved Al and Ga. Against nine etch rates of metals' oxides they are 44 (54%) too low, and order only 8 of 14 clear pairs rightly. In our oxidations by peroxides, ωB97M-V is on average 14 kJ/mol (about 12% of the barrier) above CCSD(T) at 100 highest saddles whose O–O is over 1.7 Å, by up to 49, but on average level with it at 292 shorter ones. So a barrier with a long O–O is probably too high, and its choice between two mechanisms with unlike O–O lengths is unreliable. The products' complex is the lowest oxidised form that was found, which may lie further steps beyond the last saddle. In our own tests, three new searches in place of the one, with an earlier and less thorough way of following them up, moved 102 barriers by 4 kJ/mol (6%) on average, 13 of them by over 10, and by at most 26. Converging and vibrating the structures again in a triple-zeta basis on every atom moved 21 smaller cases' barriers by 1.2 kJ/mol (1.4%) on average, and by at most 4. The forces leave out the grid's response. Adding it, on a finer grid, moved 34 structures' free energies by 0.3 kJ/mol on average (0.4% of a typical barrier), and by at most 3.", "separate_reactants": {"about": "The zero of every level is the cluster alone at 1 mol/L, and the etchant together with its waters at 1 mol/L, each in the continuum. Its metal has taken up no more water there, so the other levels include any that it then binds.", "cluster": {"centre": "In2", "centre's_charge": 1.38, "centre's_neighbours": [{"atoms": "In2–P5", "group": "PH₂, which leaves", "length_ang": 2.504, "bond_order": 0.9, "charge": -0.27}, {"atoms": "In2–O1", "group": "OH", "length_ang": 2.073, "bond_order": 0.56, "charge": -1.01, "hydrogen_bonds_accepted": 0, "angle_from_the_leaving_atom": 126}, {"atoms": "In2–O3", "group": "OH", "length_ang": 2.071, "bond_order": 0.56, "charge": -1.01, "hydrogen_bonds_accepted": 0, "angle_from_the_leaving_atom": 129}, {"atoms": "In2–O4", "group": "OH₂", "length_ang": 2.327, "bond_order": 0.24, "charge": -0.73, "hydrogen_bonds_accepted": 0, "angle_from_the_leaving_atom": 102}], "highest_filled_eV": -9.118, "lowest_empty_eV": 0.24}, "etchant_with_its_waters": {"molecules": "H₂O₂ + 6 H₂O", "highest_filled_eV": -10.468}}, "mechanism": "oxidation in several steps", "lowest_path_found": [{"point": "the reactants' complex", "molecules": "InH₈PO₄ + H₂O₂ + 5 H₂O", "free_energy_at_25_C_kJ_per_mol": {"ωB97M-V": -22.0, "PBE0-D3(BJ)": -26.1, "r²SCAN-D4": -34.7, "LC-ωPBE-D3(BJ)": -21.0, "ωB97M-V in C-PCM": -39.9}, "energy_without_thermal_terms_by_ωB97M-V_kJ_per_mol": -94.7, "centre": "In2", "centre's_charge": 1.34, "centre's_neighbours": [{"atoms": "In2–P5", "group": "PH₂, which leaves", "length_ang": 2.51, "bond_order": 0.91, "charge": -0.27}, {"atoms": "In2–O1", "group": "OH", "length_ang": 2.114, "bond_order": 0.46, "charge": -0.89, "hydrogen_bonds_accepted": 2, "angle_from_the_leaving_atom": 128}, {"atoms": "In2–O3", "group": "OH", "length_ang": 2.108, "bond_order": 0.47, "charge": -0.88, "hydrogen_bonds_accepted": 2, "angle_from_the_leaving_atom": 128}, {"atoms": "In2–O4", "group": "OH₂", "length_ang": 2.322, "bond_order": 0.27, "charge": -0.76, "hydrogen_bonds_accepted": 0, "angle_from_the_leaving_atom": 95}, {"atoms": "In2–O8", "group": "OH₂", "length_ang": 2.441, "bond_order": 0.21, "charge": -0.75, "hydrogen_bonds_accepted": 0, "angle_from_the_leaving_atom": 94}]}, {"point": "saddle 1", "what": "Between the two ends of its descents, In2–O7 forms, H27 moves from O9 to O10 and H33 moves from O7 to O9.", "unstable_mode_per_cm": "572i", "that_mode_mostly_changes": ["O9–H27", "O10–H27"], "free_energy_at_25_C_kJ_per_mol": {"ωB97M-V": 13.0, "PBE0-D3(BJ)": 11.2, "r²SCAN-D4": -8.8, "LC-ωPBE-D3(BJ)": 13.2, "ωB97M-V in C-PCM": -8.4}, "energy_without_thermal_terms_by_ωB97M-V_kJ_per_mol": -48.4, "centre": "In2", "centre's_charge": 1.32, "centre's_neighbours": [{"atoms": "In2–P5", "group": "PH₂, which leaves", "length_ang": 2.537, "bond_order": 0.85, "charge": -0.32}, {"atoms": "In2–O1", "group": "OH₂", "length_ang": 2.322, "bond_order": 0.27, "charge": -0.75, "hydrogen_bonds_accepted": 0, "angle_from_the_leaving_atom": 96}, {"atoms": "In2–O3", "group": "OH", "length_ang": 2.163, "bond_order": 0.4, "charge": -0.9, "hydrogen_bonds_accepted": 2, "angle_from_the_leaving_atom": 111}, {"atoms": "In2–O4", "group": "OH₂", "length_ang": 2.259, "bond_order": 0.31, "charge": -0.75, "hydrogen_bonds_accepted": 0, "angle_from_the_leaving_atom": 99}, {"atoms": "In2–O7", "group": "OH(O)", "length_ang": 2.631, "bond_order": 0.16, "charge": -0.41, "hydrogen_bonds_accepted": 1, "angle_from_the_leaving_atom": 173}, {"atoms": "In2–O10", "group": "OH₂", "length_ang": 2.222, "bond_order": 0.35, "charge": -0.82, "hydrogen_bonds_accepted": 0, "angle_from_the_leaving_atom": 106}], "other_changing_bonds": [{"atoms": "O7–H33", "length_ang": 1.038, "bond_order": 0.63}, {"atoms": "O9–H27", "length_ang": 1.273, "bond_order": 0.38}, {"atoms": "O9–H33", "length_ang": 1.497, "bond_order": 0.21}, {"atoms": "O10–H27", "length_ang": 1.155, "bond_order": 0.48}]}, {"point": "intermediate 1", "what": "an intermediate with the bond whole, and a new group other than water on the metal", "molecules": "InH₁₀PO₆ + 5 H₂O", "free_energy_at_25_C_kJ_per_mol": {"ωB97M-V": -11.7, "PBE0-D3(BJ)": -7.7, "r²SCAN-D4": -27.4, "LC-ωPBE-D3(BJ)": -6.8, "ωB97M-V in C-PCM": -32.1}, "energy_without_thermal_terms_by_ωB97M-V_kJ_per_mol": -78.7, "centre": "In2", "centre's_charge": 1.3, "centre's_neighbours": [{"atoms": "In2–P5", "group": "PH₂, which leaves", "length_ang": 2.536, "bond_order": 0.85, "charge": -0.31}, {"atoms": "In2–O1", "group": "OH₂", "length_ang": 2.353, "bond_order": 0.25, "charge": -0.76, "hydrogen_bonds_accepted": 0, "angle_from_the_leaving_atom": 99}, {"atoms": "In2–O3", "group": "OH", "length_ang": 2.188, "bond_order": 0.38, "charge": -0.92, "hydrogen_bonds_accepted": 2, "angle_from_the_leaving_atom": 106}, {"atoms": "In2–O4", "group": "OH₂", "length_ang": 2.32, "bond_order": 0.28, "charge": -0.76, "hydrogen_bonds_accepted": 0, "angle_from_the_leaving_atom": 92}, {"atoms": "In2–O7", "group": "O(O)", "length_ang": 2.229, "bond_order": 0.36, "charge": -0.53, "hydrogen_bonds_accepted": 2, "angle_from_the_leaving_atom": 171}, {"atoms": "In2–O10", "group": "OH₂", "length_ang": 2.391, "bond_order": 0.23, "charge": -0.74, "hydrogen_bonds_accepted": 0, "angle_from_the_leaving_atom": 92}]}, {"point": "saddle 2", "what": "Between the two ends of its descents, P5–O7 forms, In2–P5 breaks and O6–O7 breaks.", "unstable_mode_per_cm": "507i", "that_mode_mostly_changes": ["O6–O7", "P5–O7"], "free_energy_at_25_C_kJ_per_mol": {"ωB97M-V": 101.3, "PBE0-D3(BJ)": 84.2, "r²SCAN-D4": 26.5, "LC-ωPBE-D3(BJ)": 128.2, "ωB97M-V in C-PCM": 89.3}, "energy_without_thermal_terms_by_ωB97M-V_kJ_per_mol": 34.1, "centre": "In2", "centre's_charge": 1.4, "centre's_neighbours": [{"atoms": "In2–P5", "group": "PH₂, which leaves", "length_ang": 2.66, "bond_order": 0.58, "charge": -0.17}, {"atoms": "In2–O1", "group": "OH₂", "length_ang": 2.244, "bond_order": 0.31, "charge": -0.75, "hydrogen_bonds_accepted": 0, "angle_from_the_leaving_atom": 160}, {"atoms": "In2–O3", "group": "OH₂", "length_ang": 2.278, "bond_order": 0.29, "charge": -0.76, "hydrogen_bonds_accepted": 0, "angle_from_the_leaving_atom": 99}, {"atoms": "In2–O4", "group": "OH₂", "length_ang": 2.355, "bond_order": 0.24, "charge": -0.74, "hydrogen_bonds_accepted": 0, "angle_from_the_leaving_atom": 89}, {"atoms": "In2–O7", "group": "O(O)", "length_ang": 2.12, "bond_order": 0.44, "charge": -0.59, "hydrogen_bonds_accepted": 1, "angle_from_the_leaving_atom": 64}, {"atoms": "In2–O8", "group": "OH", "length_ang": 2.109, "bond_order": 0.48, "charge": -0.9, "hydrogen_bonds_accepted": 2, "angle_from_the_leaving_atom": 110}], "other_changing_bonds": [{"atoms": "P5–O7", "length_ang": 2.567, "bond_order": 0.37}, {"atoms": "O6–O7", "length_ang": 1.845, "bond_order": 0.59}]}, {"point": "the products' complex", "molecules": "InH₁₀PO₆ + 5 H₂O", "free_energy_at_25_C_kJ_per_mol": {"ωB97M-V": -341.1, "PBE0-D3(BJ)": -320.0, "r²SCAN-D4": -344.9, "LC-ωPBE-D3(BJ)": -340.6, "ωB97M-V in C-PCM": -355.7}, "energy_without_thermal_terms_by_ωB97M-V_kJ_per_mol": -411.4, "centre": "In2", "centre's_charge": 1.52, "centre's_neighbours": [{"atoms": "In2–P5", "group": "PH₂(O), which leaves", "length_ang": 3.424, "bond_order": 0.06, "charge": 0.55}, {"atoms": "In2–O1", "group": "OH", "length_ang": 2.144, "bond_order": 0.43, "charge": -0.89, "hydrogen_bonds_accepted": 2}, {"atoms": "In2–O3", "group": "O(P)", "length_ang": 2.135, "bond_order": 0.43, "charge": -0.98, "hydrogen_bonds_accepted": 1}, {"atoms": "In2–O4", "group": "OH₂", "length_ang": 2.304, "bond_order": 0.26, "charge": -0.74, "hydrogen_bonds_accepted": 0}, {"atoms": "In2–O7", "group": "OH₂", "length_ang": 2.289, "bond_order": 0.28, "charge": -0.75, "hydrogen_bonds_accepted": 0}, {"atoms": "In2–O8", "group": "OH₂", "length_ang": 2.286, "bond_order": 0.28, "charge": -0.74, "hydrogen_bonds_accepted": 0}, {"atoms": "In2–O12", "group": "OH", "length_ang": 2.106, "bond_order": 0.5, "charge": -0.95, "hydrogen_bonds_accepted": 1}]}], "barrier": {"at_25_C_kJ_per_mol": {"ωB97M-V": 123.3, "PBE0-D3(BJ)": 110.4, "r²SCAN-D4": 61.2, "LC-ωPBE-D3(BJ)": 149.1, "ωB97M-V in C-PCM": 129.2}, "range_over_the_methods_kJ_per_mol": 87.9, "that_range_as_percent_of_ωB97M-V's_barrier": 71, "by_ωB97M-V_it_runs": "from the reactants' complex to saddle 2", "its_parts_by_ωB97M-V_kJ_per_mol": {"energy_in_a_vacuum": 130.1, "the_continuum": -1.3, "zero_point_energy": -7.4, "thermal_enthalpy": 0.3, "minus_T_times_entropy": 1.6}, "the_same_rise_by_the_structures'_B3LYP-D4_kJ_per_mol": 97.5}, "rates": [{"celsius": 25, "barrier_by_ωB97M-V_kJ_per_mol": 123.3, "log10_of_the_rate_per_second_with_1_mol_per_L_of_etchant": {"ωB97M-V": -8.8, "PBE0-D3(BJ)": -6.5, "r²SCAN-D4": 2.1, "LC-ωPBE-D3(BJ)": -13.3, "ωB97M-V in C-PCM": -9.8}}, {"celsius": 80, "barrier_by_ωB97M-V_kJ_per_mol": 123.4, "log10_of_the_rate_per_second_with_1_mol_per_L_of_etchant": {"ωB97M-V": -5.4, "PBE0-D3(BJ)": -3.5, "r²SCAN-D4": 3.8, "LC-ωPBE-D3(BJ)": -9.2, "ωB97M-V in C-PCM": -6.2}}], "other_minima": [{"point": "intermediate 2", "what": "an intermediate with the bond whole, and a new group other than water on the metal", "molecules": "InH₈PO₅ + 6 H₂O", "free_energy_at_25_C_kJ_per_mol": {"ωB97M-V": -12.2, "PBE0-D3(BJ)": -14.8, "r²SCAN-D4": -22.9, "LC-ωPBE-D3(BJ)": -12.7, "ωB97M-V in C-PCM": -28.2}, "energy_without_thermal_terms_by_ωB97M-V_kJ_per_mol": -77.0, "centre": "In2", "centre's_charge": 1.31, "centre's_neighbours": [{"atoms": "In2–P5", "group": "PH₂, which leaves", "length_ang": 2.508, "bond_order": 0.92, "charge": -0.27}, {"atoms": "In2–O1", "group": "OH₂", "length_ang": 2.283, "bond_order": 0.29, "charge": -0.76, "hydrogen_bonds_accepted": 0, "angle_from_the_leaving_atom": 100}, {"atoms": "In2–O3", "group": "OH", "length_ang": 2.117, "bond_order": 0.46, "charge": -0.9, "hydrogen_bonds_accepted": 2, "angle_from_the_leaving_atom": 122}, {"atoms": "In2–O4", "group": "OH", "length_ang": 2.099, "bond_order": 0.49, "charge": -0.89, "hydrogen_bonds_accepted": 2, "angle_from_the_leaving_atom": 129}, {"atoms": "In2–O7", "group": "OH(O)", "length_ang": 2.567, "bond_order": 0.17, "charge": -0.41, "hydrogen_bonds_accepted": 0, "angle_from_the_leaving_atom": 91}]}], "net_reaction": {"about": "That bond's reaction with the neutral reagent, between separate molecules in the continuum with no explicit water, each at 1 mol/L but for water, which is pure. The path's own products may differ from these, as by taking up water. Against eight measured equilibria, ωB97M-V's net reactions are 28 kJ/mol (109%) too favourable for the four in which HF replaces a borate's OH, and 6 (47%) off on average for the rest.", "smiles": "OO + [OH][In]([OH])(<-[OH2])[PH2] >> O + [OH][In]([OH])(<-[OH2])[O]P", "free_energy_at_25_C_kJ_per_mol": {"ωB97M-V": -296.6, "PBE0-D3(BJ)": -282.3, "r²SCAN-D4": -287.9, "LC-ωPBE-D3(BJ)": -300.1, "CCSD(T)": -305.8, "ωB97M-V in C-PCM": -290.0}, "energy_without_thermal_terms_by_ωB97M-V_kJ_per_mol": -312.1}, "other_saddles_or_held_points": {"about": "These are the structures' own B3LYP-D4 energies, with no thermal terms, above the reactants' complex. None is on the paths above.", "list": [{"between": ["an intermediate with the bond whole, and no new group other than water on the metal, after the oxidant has split", "an intermediate with the bond whole, after the oxidant has split"], "is_a_saddle": true, "energy_kJ_per_mol": -305.1, "changing_bonds_ang": ["In–O 2.82"]}, {"between": ["an intermediate with the bond whole, after the oxidant has split", "an intermediate with the bond whole, after the oxidant has split"], "is_a_saddle": true, "energy_kJ_per_mol": -279.4, "changing_bonds_ang": ["O–H 1.13", "O–H 1.13", "O–H 1.32", "O–H 1.31"]}, {"between": ["an intermediate with the bond whole, after the oxidant has split", "an intermediate with the bond whole, after the oxidant has split"], "is_a_saddle": true, "energy_kJ_per_mol": -270.3, "changing_bonds_ang": ["O–H 1.19", "O–H 1.33", "O–H 1.22", "O–H 1.11"]}, {"between": ["an intermediate with the bond whole, and no new group other than water on the metal, after the oxidant has split", "an intermediate with the bond whole, and no new group other than water on the metal, after the oxidant has split"], "is_a_saddle": true, "energy_kJ_per_mol": -267.1, "changing_bonds_ang": ["O–H 1.30", "O–H 1.14", "O–H 1.14", "O–H 1.29"]}, {"between": ["an intermediate with the bond whole, and no new group other than water on the metal, after the oxidant has split", "an intermediate with the bond whole, after the oxidant has split"], "is_a_saddle": true, "energy_kJ_per_mol": -262.0, "changing_bonds_ang": ["In–O 3.09"]}, {"between": ["an intermediate with the bond whole, after the oxidant has split", "an intermediate with the bond whole, after the oxidant has split"], "is_a_saddle": true, "energy_kJ_per_mol": -259.2, "changing_bonds_ang": ["O–H 1.27", "O–H 1.20", "O–H 1.22", "O–H 1.15"]}, {"between": ["the products' complex", "an intermediate with the bond whole, after the oxidant has split"], "is_a_saddle": true, "energy_kJ_per_mol": -256.5, "changing_bonds_ang": ["In–P 3.23"]}, {"between": ["an intermediate with the bond whole, after the oxidant has split", "an intermediate with the bond whole, after the oxidant has split"], "is_a_saddle": true, "energy_kJ_per_mol": -252.1, "changing_bonds_ang": ["O–H 1.10", "O–H 1.37", "O–H 1.31", "O–H 1.13"]}, {"between": ["the products' complex", "an intermediate with the bond whole, after the oxidant has split"], "is_a_saddle": true, "energy_kJ_per_mol": -246.8, "changing_bonds_ang": ["In–P 3.86"]}, {"between": ["the products' complex", "an intermediate with the bond whole, and no new group other than water on the metal, after the oxidant has split"], "is_a_saddle": true, "energy_kJ_per_mol": -240.3, "changing_bonds_ang": ["In–P 3.61"]}, {"between": ["the reactants' complex", "intermediate 2"], "is_a_saddle": false, "energy_kJ_per_mol": 35.5, "changing_bonds_ang": ["In–O 3.68"]}, {"between": ["the reactants' complex", "an intermediate with the bond whole, and no new group other than water on the metal, after the oxidant has split"], "is_a_saddle": true, "energy_kJ_per_mol": 103.9, "changing_bonds_ang": ["P–O 2.34", "O–O 1.75"]}, {"between": ["the reactants' complex", "an intermediate with the bond whole, and no new group other than water on the metal, after the oxidant has split"], "is_a_saddle": true, "energy_kJ_per_mol": 105.4, "changing_bonds_ang": ["P–O 2.31", "O–O 1.75"]}]}, "starts_in_the_search": 9470, "series": ["In(OH)₂(H₂O) bound to an element of group V, in which what changes is the group that leaves", "M(OH)₂(H₂O)–PH₂, in which what changes is the element M", "In(OH)₂(H₂O)–PH₂ with each etchant"], "structures_ang": {"the separate cluster": ["O -0.096 2.036 -0.997", "In -0.152 0.070 -0.342", "O -2.199 -0.235 -0.430", "O -0.206 0.541 1.936", "P 1.709 -1.598 -0.503", "H 0.818 2.290 -1.194", "H -2.398 -1.174 -0.298", "H -0.864 1.218 2.169", "H 0.638 0.872 2.288", "H 0.824 -2.685 -0.745", "H 1.926 -1.335 -1.884"], "the reactants' complex": ["O -0.045 1.666 -1.256", "In 1.225 1.181 0.362", "O -0.016 0.074 1.657", "O 1.796 -0.869 -0.568", "P 3.594 1.920 0.742", "O 0.975 -2.157 2.580", "O 1.457 -2.785 1.373", "O 0.255 3.062 1.580", "O -1.831 3.299 -0.133", "O -1.808 -0.112 -2.050", "O -0.790 -3.464 0.099", "O -2.109 -1.173 0.516", "O 0.061 -2.113 -2.251", "H 0.457 2.072 -1.979", "H -0.319 0.639 2.384", "H -0.580 3.273 1.086", "H 1.789 -1.542 0.157", "H 3.936 1.814 -0.635", "H 3.281 3.306 0.663", "H 0.612 -1.269 2.245", "H -2.429 0.274 -2.685", "H -1.152 0.611 -1.808", "H -2.604 2.767 0.110", "H -1.315 -4.254 0.297", "H -1.241 2.683 -0.656", "H 0.815 3.849 1.489", "H -2.152 -0.800 -0.392", "H -0.672 -1.457 -2.315", "H 0.625 -3.154 0.958", "H -1.374 -2.675 0.293", "H -1.363 -0.673 0.948", "H 1.166 -1.244 -1.242", "H -0.246 -2.749 -1.572"], "saddle 1": ["O -1.658 0.452 -1.287", "In 0.080 1.330 -0.023", "O -1.370 1.464 1.575", "O 1.386 0.039 -1.339", "P 0.248 3.522 -1.290", "O -1.100 -1.021 2.093", "O -0.148 -1.079 1.008", "O 3.345 -1.453 -0.232", "O 2.143 -0.973 2.049", "O 1.743 1.338 1.451", "O 0.191 -1.575 -3.160", "O -1.391 -2.282 -1.050", "O -3.629 1.601 0.210", "H -1.709 -0.532 -1.250", "H -1.076 2.105 2.239", "H 0.948 -0.529 -2.026", "H 2.098 -0.524 -0.926", "H -1.124 3.841 -1.090", "H 0.683 4.264 -0.155", "H -1.312 -0.027 2.067", "H 2.546 1.719 1.065", "H -2.495 0.785 -0.873", "H 3.259 -2.385 -0.483", "H -4.280 0.998 0.599", "H 2.302 -1.146 2.987", "H 3.000 -1.396 0.706", "H 2.001 0.268 1.801", "H 0.798 -2.263 -3.471", "H -0.403 -2.022 -2.515", "H -0.895 -2.063 -0.224", "H -2.083 -2.914 -0.806", "H -2.863 1.619 0.855", "H 0.765 -1.164 1.495"], "intermediate 1": ["O -1.743 0.507 -1.365", "In -0.029 1.130 0.122", "O -1.569 1.484 1.634", "O 1.395 0.026 -1.340", "P 0.542 3.395 -0.867", "O -1.042 -0.996 2.105", "O -0.180 -0.943 0.927", "O 3.700 -0.899 -0.221", "O 2.171 -1.367 1.964", "O 1.705 1.297 1.760", "O 0.387 -2.044 -2.790", "O -1.548 -2.191 -0.904", "O -3.676 1.777 0.082", "H -1.871 -0.469 -1.303", "H -1.291 2.182 2.245", "H 1.021 -0.719 -1.879", "H 2.245 -0.314 -0.954", "H 0.142 3.030 -2.183", "H -0.716 3.976 -0.542", "H -1.371 -0.046 2.138", "H 2.470 1.789 1.423", "H -2.564 0.909 -0.982", "H 4.023 -1.698 -0.664", "H -4.395 1.218 0.412", "H 2.154 -1.946 2.739", "H 3.281 -1.215 0.615", "H 2.039 0.393 1.984", "H 0.004 -1.734 -3.625", "H -0.386 -2.238 -2.207", "H -1.020 -1.824 -0.127", "H -2.163 -2.851 -0.554", "H -2.955 1.726 0.780", "H 1.239 -1.345 1.578"], "saddle 2": ["O -0.282 -0.664 1.406", "In 0.626 0.582 -0.224", "O 2.061 -1.145 -0.607", "O -0.947 2.202 0.442", "P 0.911 1.852 -2.544", "O -1.663 -1.579 -1.559", "O -0.591 -0.100 -1.821", "O 1.972 1.365 1.198", "O 3.581 -0.731 1.628", "O -2.837 -0.986 0.718", "O -2.727 1.484 -1.440", "O 0.519 0.996 3.408", "O 0.383 -3.186 -1.022", "H -1.268 -0.755 1.269", "H 2.639 -1.258 0.187", "H -1.730 2.066 -0.159", "H -1.267 2.050 1.346", "H 1.137 0.894 -3.559", "H -0.359 2.285 -2.988", "H -2.074 -1.575 -2.437", "H 1.526 -1.980 -0.732", "H 0.599 -3.734 -1.791", "H 2.328 2.223 0.923", "H 3.288 -1.151 2.451", "H 3.059 0.118 1.569", "H -2.517 -1.196 -0.209", "H -3.276 -0.125 0.639", "H -1.977 0.873 -1.698", "H -2.785 2.133 -2.157", "H 1.066 0.613 4.110", "H 1.155 1.256 2.685", "H -0.411 -2.639 -1.295", "H -0.138 -0.187 2.262"], "the products' complex": ["O 0.708 -1.719 0.450", "In -0.203 0.020 -0.412", "O 1.439 0.571 -1.660", "O -1.036 -1.212 -2.172", "P 2.715 -0.276 -2.178", "O -2.869 2.339 0.715", "O -1.275 1.771 -1.425", "O 0.642 1.532 1.080", "O 0.009 -3.532 -1.355", "O -0.357 -1.840 2.861", "O 0.943 3.099 -2.267", "O -1.995 -0.142 0.684", "O 0.005 0.749 3.530", "H 1.672 -1.618 0.480", "H 1.273 2.168 -2.124", "H -2.007 -1.234 -2.175", "H -0.738 -2.153 -2.021", "H 2.142 -1.534 -2.551", "H 3.252 -0.833 -0.970", "H -0.101 -0.230 3.389", "H -0.610 2.432 -1.743", "H 1.607 1.611 1.005", "H 0.453 1.272 2.031", "H 0.366 -2.943 -0.624", "H 0.782 -3.787 -1.880", "H 0.102 -1.863 1.966", "H 0.054 -2.538 3.392", "H -1.843 2.210 -0.743", "H 0.981 3.244 -3.224", "H -1.828 -0.641 1.498", "H -2.586 1.385 0.863", "H 0.716 0.842 4.182", "H -2.414 2.849 1.401"], "intermediate 2": ["O 0.269 2.152 -1.453", "In 0.974 0.740 0.196", "O -0.926 0.738 1.127", "O 0.997 -0.894 -1.121", "P 2.899 2.072 1.098", "O 0.239 -0.355 3.165", "O 1.114 -0.910 2.158", "O 1.121 -3.517 -0.727", "O 0.180 4.571 -0.212", "O -2.100 1.305 -2.398", "O -0.186 -3.146 1.569", "O -2.360 -1.519 0.769", "O -1.581 -1.301 -1.889", "H -0.637 1.904 -1.793", "H -1.331 1.618 1.117", "H 1.106 -2.531 -0.906", "H 1.559 -0.674 -1.880", "H 3.718 0.930 1.317", "H 3.435 2.337 -0.192", "H -0.384 0.171 2.572", "H -1.991 0.330 -2.219", "H 0.199 3.065 -1.073", "H 0.268 -3.438 0.731", "H 0.778 4.487 0.549", "H 0.538 5.316 -0.721", "H 0.593 -3.911 -1.437", "H -2.836 1.585 -1.832", "H -0.116 -3.883 2.195", "H 0.668 -1.785 1.946", "H -1.714 -2.177 1.102", "H -1.904 -0.649 0.921", "H -0.618 -1.170 -1.682", "H -1.972 -1.463 -0.998"]}, "run_times": ["search by a learned potential (OrbMol-v2) plus a model of solvation, 2 runs (33 atoms): 442 to 877 s each on 32 vCPUs (AMD EPYC).", "convergence of saddles, with the descents to their ends, by B3LYP-D4 in C-PCM water, in PySCF, 26 runs (33 atoms): 77 to 1,437 s each on 16 vCPUs (AMD EPYC, Intel Xeon).", "relaxation of the lowest candidates by B3LYP-D4 in C-PCM water, in PySCF, 9 runs (33 atoms): 251 to 696 s each on 16 vCPUs (AMD EPYC, Intel Xeon).", "vibrations by B3LYP-D4 in C-PCM water, in PySCF, 15 runs (33 atoms): 782 to 1,810 s each on 32 vCPUs (AMD EPYC, Intel Xeon).", "def2-TZVPD single points in PySCF, in four functionals in SMD water, and in ωB97M-V also in C-PCM and a vacuum, 17 runs (33 atoms): 979 to 1,418 s each on 8 vCPUs (AMD EPYC, Intel Xeon).", "search by a learned potential (OrbMol-v2) plus a model of solvation, 6 runs (11 to 33 atoms): 74 to 3,932 s each on 16 vCPUs (AMD EPYC, Intel Xeon).", "relaxation of the lowest candidates by B3LYP-D4 in C-PCM water, in PySCF, 4 runs (3 to 12 atoms): 17 to 173 s each on 4 vCPUs (AMD EPYC).", "vibrations by B3LYP-D4 in C-PCM water, in PySCF, 4 runs (3 to 12 atoms): 7 to 269 s each on 4 vCPUs (AMD EPYC).", "relaxation of the lowest candidates by B3LYP-D4 in C-PCM water, in PySCF (22 atoms): 221 s on 8 vCPUs (AMD EPYC).", "vibrations by B3LYP-D4 in C-PCM water, in PySCF (22 atoms): 332 s on 16 vCPUs (AMD EPYC).", "search by a learned potential (OrbMol-v2) plus a model of solvation, 2 runs (3 to 4 atoms): 10 to 60 s each on 4 vCPUs (AMD EPYC).", "def2-TZVPD single points in PySCF, in four functionals in SMD water, and in ωB97M-V also in C-PCM and a vacuum, 5 runs (3 to 22 atoms): 18 to 386 s each on 4 vCPUs (AMD EPYC, Intel Xeon)."]}